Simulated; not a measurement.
{"formula": "CaNi(SO4)2", "space_group": "C2/m", "property": "electronic permittivity and Born charges", "method": {"name": "HSE06 perturbation theory, with the ions held, on the structure from r²SCAN+U (U = 2.4 eV on Ni), in its magnetic order and averaged over that order's domains", "program": "dft", "known_error": "In our tests of HSE06 on 15 magnetic insulators, beside four in which it gave no value or didn't finish, the electronic permittivity was typically 6% from the measured one, and no crystal's mean error was much over 10%, except in two compounds of Eu, whose values were 20 and 51% too high."}, "notes": ["The indices and the reflectance, at normal incidence, hold well below the gap and above the vibrations, and the polarisability is by Clausius and Mossotti's relation. A single permittivity is a mean over directions, and the single index and the reflectance follow from the mean electronic permittivity. The principal indices are listed lowest first, and the birefringence is their spread.", "Tensors have x along a and y in the plane of a and b, and a Born tensor is that of the atom at its site's listed position, with a row for each direction of the field. An element's sites are numbered in the structure's order.", "The structure's stability wasn't tested in HSE06.", "The remaining notes are on the crystal's structure and ground state.", "In our tests on oxides of divalent Mn or Ni, the gap in r²SCAN with a U was mostly too narrow, by up to 1.8 eV.", "r²SCAN+U can choose the wrong magnetic order, or give one to a crystal that really has none."], "values": {"electronic_permittivity": 2.66, "refractive_index": 1.63, "principal_refractive_indices": [1.62, 1.627, 1.643], "birefringence": 0.023, "reflectance_below_the_gap": 0.057, "electronic_polarisability_Å3_per_formula_unit": 12.4, "electronic_permittivity_tensor": [[2.63, 0, -0.01], [0, 2.7, 0], [-0.01, 0, 2.65]], "born_charges_e": [{"site": "Ca", "mean": 2.56, "tensor": [[2.43, 0, 0.2], [0, 2.47, 0], [-0.3, 0, 2.78]]}, {"site": "Ni", "mean": 2.31, "tensor": [[2.38, 0, -0.28], [0, 2.43, 0], [0.28, 0, 2.12]]}, {"site": "S", "mean": 3.79, "tensor": [[3.7, 0, 0.24], [0, 4.1, 0], [-0.18, 0, 3.58]]}, {"site": "O1", "mean": -1.43, "tensor": [[-1.84, 0, -0.82], [0, -0.91, 0], [-0.66, 0, -1.54]]}, {"site": "O2", "mean": -1.54, "tensor": [[-1.62, 0, 0.55], [0, -1.07, 0], [0.69, 0, -1.92]]}, {"site": "O3", "mean": -1.63, "tensor": [[-1.32, -0.77, 0.03], [-0.77, -2.29, 0.09], [0.08, 0.12, -1.28]]}]}, "structure": {"cell": {"a": 7.978, "b": 5.217, "c": 6.996, "beta": 92.4}, "sites": [["Ca", "2a", 0, 0, 0], ["Ni", "2c", 0, 0, 0.5], ["S", "4i", 0.3636, 0, 0.7251], ["O", "4i", 0.248, 0, 0.5589], ["O", "4i", 0.2827, 0, 0.91], ["O", "8j", 0.0272, 0.2667, 0.2799]], "relaxed_in": "r²SCAN+U (U = 2.4 eV on Ni)", "starting_structure": "a calculated one from the Alexandria database"}, "ground_state": {"method": "r²SCAN+U", "program": "dft", "energy_above_hull_meV_per_atom": 15, "magnetic_order": "antiferromagnetic"}, "run_times": {"this_property": ["HSE06 single point (24 atoms, 12 k-points, spin-polarised): 18 s on 16 vCPUs (AMD EPYC).", "HSE06 DFPT permittivity and Born charges with their ground state (24 atoms, 12 k-points, further k-points of its own for the field's response, spin-polarised): 98 s on 32 vCPUs (AMD EPYC).", "Together these used 57 vCPU-minutes."]}}